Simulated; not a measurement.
{"formula": "Pd5InSi", "space_group": "P4/mmm", "property": "orbital make-up of the electronic states", "method": {"name": "r²SCAN, with Löwdin's projections of the states", "program": "our DFT code", "known_error": "In our tests on 61 crystals, our DFT code and VASP agreed within 0.05 eV on a centre and 1 point on a share nine times in ten, but another choice of orbitals often changes a share by 10 to 60% of itself, and typically moves a centre by 0.1 eV, or by 0.3 for an early metal's d and 0.7 for a metal's p."}, "notes": ["Our DFT code projects the states on free atoms' orbitals, made orthogonal by Löwdin's method, and our own script averages over energy, so counts and shares are approximate.", "A shell's centre is the mean energy of the middle 80% of its filled states, over all its element's atoms, and its marks are the means around their 10% and 90% points. Its count includes its share of the bonds, so a formally empty shell has one too.", "Energies are from the Fermi level, and states are counted down to −12 eV, or −17 for In 5s, In 5p and Si 3p. A shell may have gaps between its marks, so its centre is a mean and needn't be a level. Weight in a distant band can pull a mark far out, and the centre too.", "Densities of states are of both spins, and are converged to about 5%, except beside narrow peaks and in dips. Those at the Fermi level are averaged over about 0.1 eV, so beside a steep edge they take in its tail.", "The rest of the states lies in shells that aren't named, such as most elements' outer s, or in no orbital, as between the atoms. Most metals' empty p shells aren't projected on, so their neighbours' counts and shares take in part of that weight.", "These states are calculated without spin–orbit coupling, which would split In 5p."], "values": {"filled_shells": {"Pd 4d": {"electrons_per_atom": 9.3, "centre_eV": -2.83, "lower_mark_eV": -4.8, "upper_mark_eV": -1.1}, "In 5s": {"electrons_per_atom": 1.1, "centre_eV": -6.01, "lower_mark_eV": -7.6, "upper_mark_eV": -0.9}, "In 5p": {"electrons_per_atom": 1.9, "centre_eV": -3.5, "lower_mark_eV": -5.8, "upper_mark_eV": -0.8}, "Si 3p": {"electrons_per_atom": 2.7, "centre_eV": -4.07, "lower_mark_eV": -5.8, "upper_mark_eV": -0.6}}, "states_at_the_fermi_level_per_eV_per_atom": 0.27, "mean_states_per_eV_per_atom_in_ranges_from_the_fermi_level": {"−1.5 to 0 eV": 0.91, "−0.3 to 0 eV": 0.4, "0 to 0.3 eV": 0.24, "0 to 1.5 eV": 0.23}, "shares_at_the_fermi_level_percent": {"Pd 4d": 43, "Si 3p": 20, "In 5p": 11, "In 5s": 7, "the rest": 19}, "states_at_the_fermi_level_per_eV_per_atom_of_its_element": {"Pd 4d": 0.16, "In 5s": 0.14, "In 5p": 0.21, "Si 3p": 0.38}}, "structure": {"cell": {"a": 3.974, "c": 6.938}, "sites": [["Pd", "1a", 0, 0, 0], ["Pd", "4i", 0, 0.5, 0.2965], ["In", "1c", 0.5, 0.5, 0], ["Si", "1b", 0, 0, 0.5]], "relaxed_in": "r²SCAN", "starting_structure": "a calculated one, made by putting other elements into a structure from the Materials Project or the Crystallography Open Database and relaxing it with the learned potential PET-OMat"}, "ground_state": {"method": "r²SCAN", "program": "our DFT code", "energy_above_hull_meV_per_atom": 0, "magnetic_order": "none"}, "notes_on_the_results": {"notes": ["Within 1.5 eV of the Fermi level the density of states, per eV and atom and averaged over about 0.1 eV, is highest (1.95) at the lower end of that range. Within 1.5 eV of the Fermi level it is lowest (0.14) at +0.65 eV."]}, "run_times": {"this_property": ["Our DFT code, r²SCAN single point with density of states (7 atoms, 405 k-points, 2,890-point k-mesh for the density of states): 33 s on 4 vCPUs (AMD EPYC)."]}}